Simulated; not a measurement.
{"material": "P4/mmm Ba₂Nb₅O₉(001) on Pm-3m TbHg(100)", "family": "joints between two conductors", "design": {"substrate": "TbHg", "film": "Ba2Nb5O9", "fit": 1}, "method": "One abrupt interface between two stoichiometric slabs in vacuum, at 0 K, with the film strained to the substrate. Indices are on the axes of each space group's standard setting. Each crystal was relaxed beforehand in r²SCAN+rVV10 in VASP. The learned potential PET-MAD ranked its faces and endings, and with D3 chose the arrangement, and but for magnetic metals and some other magnets set the film's thinning and inner displacements and each slab's far face, which DFT holds as they are. r²SCAN+rVV10 in our DFT code (PAW, 480 eV, dipole correction) relaxed up to 6 Å on each side of the interface, and the same atoms of each slab alone, for up to three pairs of endings. The values are those of the pair with the highest work of separation less the cost of its two cuts, which is the potential's less what the bare slabs gain in DFT.", "check_against_measurements": {"summary": "The works were compared with published values for 30 pairs. The 6 pairs of solid elements, whose values rest on estimated surface energies, were 0.27 J/m² off (root mean square), but the 24 of a metal on a carbide, nitride or boride, mostly measured as liquid drops and then raised by 28% (the median by which the solid metals' calculated surface energies exceed their liquids' measured surface tensions), were 1.3 J/m² too high on average, and their differences hardly beat predicting none (1.15 against 1.26 J/m²). The work functions of 41 faces, nearly all of elements, were 0.31 eV off, and 0.11 eV too low on average. Works between other compounds, and the distance, are unchecked. About a fifth of the library was added after this comparison: most of its magnets, ordered alloys and semimetals, every crystal of over 24 atoms, and those with Pr, Nd or a noble gas.", "properties": {"work of separation": {"bar": "missed, with an error in a change of 1.18 J/m², against a bar of 0.45 and 1.44 for predicting no change", "least_change_taken_as_resolved": "1.45 J/m²"}, "contact potential": {"bar": "missed, with an error in a change of 0.41 eV, against a bar of 0.30 and 0.82 for predicting no change", "least_change_taken_as_resolved": "0.45 eV"}}}, "known_limit": "Where our DFT code holds a lanthanide's 4f shell in the core, it uses pslibrary's PAW files with an added f projector. That projector was set by agreement with VASP, so a repeat in VASP isn't wholly independent.", "warnings": ["The 4f electrons of Tb are held in the core, as for a trivalent atom, by pslibrary's PAW files with an added f projector that was set by agreement with VASP.", "Nothing tests how far the two crystals would react in time, or whether this interface could be grown. Other faces, endings or oxygen contents can give very different values."], "caution": "Some of these results are doubtful; see the notes after them.", "substrate": {"formula": "TbHg", "space_group": "Pm-3m", "lattice_lengths_A": [3.695, 3.695, 3.695], "face": "(100)", "cells_in_the_ending": 1, "outer_planes_before_relaxing": "Tb, Hg at 1.8 Å", "on_the_relaxed_bare_face": "each element's outermost atom lies at a depth of 0.0 Å for Tb and 1.5 Å for Hg", "bare_work_function_eV": 3.4}, "film": {"formula": "Ba2Nb5O9", "space_group": "P4/mmm", "lattice_lengths_A": [4.168, 4.168, 12.203], "face": "(001)", "cells_in_the_ending": 1, "outer_planes_before_relaxing": "NbO₂, Nb₂O at 2.1 Å", "on_the_relaxed_bare_face": "each element's outermost atom lies at a depth of 0.0 Å for O, 0.1 Å for Nb and 6.1 Å for Ba", "note": "The lattice lengths are the unstrained crystal's, and the bare levels the strained film's.", "bare_work_function_eV": 2.98}, "fit": "4 cells of Ba₂Nb₅O₉(001) on 5 of TbHg(100), with [010] along [012], in 68.3 Å² and 104 atoms; the film is strained by −0.9% and −0.9% in the plane and +0.7% along its normal", "values": {"work_of_separation_J_per_m2": 2.76, "shortest_distance_across_A": 2.35, "contact_potential_eV": -0.42}, "standard_errors": {}, "definitions": {"work_of_separation_J_per_m2": "The energy to part the interface into two relaxed slabs, with the film still strained.", "shortest_distance_across_A": "The shortest distance between an atom of the substrate and one of the film.", "contact_potential_eV": "The film's work function less the substrate's, on the bare faces that join."}, "search": ["the learned potential PET-MAD, with D3's dispersion, relaxed 32 placings of 4 pairs of endings, and has a work of separation of 2.73 J/m² for this one", "TbHg ends, before relaxing and in one cell of its face, in Tb, Hg at 1.8 Å", "Ba₂Nb₅O₉ ends, before relaxing and in one cell of its face, in NbO₂, Nb₂O at 2.1 Å", "the potential has no spin, and was given Y in place of Tb"], "other_endings": ["in the same DFT with Ba₂Nb₅O₉ ending in BaO, NbO₂ at 2.1 Å, which ranks 1.62 J/m² behind: contact potential −1.27 eV and work of separation 1.14 J/m², with a bare work function of 2.12 eV for Ba₂Nb₅O₉ and O–Tb nearest across (its joined cell's furthest atom, of Hg, moved 1.88 Å; less sure, for a rearranged joined cell)"], "bonding": "shortest distance across 2.35 Å (O–Tb, the film's atom first); contacts within 1.17 times their covalent radii and 0.7 Å of both atoms' shortest: O–Tb 23.4 per nm² at 2.35–2.49 Å, Nb–Hg 4.4 per nm² at 2.98–3.11 Å, Nb–Tb 1.5 per nm² at 3.23 Å", "structure": {"cell_A": [[3.695, 7.389, 0.0], [-7.389, 3.695, 0.0], [0.0, 0.0, 38.4]], "symbols": "Hg Tb Hg Tb Hg Tb Hg Tb Hg Tb Hg Tb Hg Tb Hg Tb Hg Tb Hg Tb Hg Tb Hg Tb Hg Tb Hg Tb Hg Tb Hg Tb Hg Tb Hg Tb Hg Tb Hg Tb Ba O Nb O O O Ba O O Nb Nb Nb O Nb O O Ba O Nb O O O Ba O O Nb Nb Nb O Nb O O Ba O Nb O O O Ba O O Nb Nb Nb O Nb O O Ba O Nb O O O Ba O O Nb Nb Nb O Nb O O", "substrate_atoms": 40, "positions_from_the_learned_potential_A": [[-1.85, 5.53, 6.72], [-3.7, 3.69, 8.37], [-1.85, 5.55, 10.25], [-3.69, 3.69, 12.1], [-1.85, 5.54, 13.95], [-3.67, 3.6, 16.02], [-3.17, 5.55, 18.4], [-2.91, 2.98, 20.31], [-1.85, 9.23, 6.72], [-3.7, 7.38, 8.37], [-1.85, 9.24, 10.25], [-3.69, 7.39, 12.1], [-1.85, 9.24, 13.95], [-3.57, 7.41, 15.94], [-1.88, 9.3, 18.16], [-4.64, 8.48, 19.99], [-5.54, 5.53, 6.72], [-3.7, 11.08, 8.37], [-5.54, 5.55, 10.25], [0.0, 0.0, 12.1], [-5.54, 5.54, 13.95], [3.68, 7.39, 15.94], [-5.75, 5.75, 17.29], [-6.55, 4.8, 20.08], [1.85, 5.53, 6.72], [-0.0, 3.69, 8.37], [1.85, 5.55, 10.25], [-0.0, 3.69, 12.1], [1.85, 5.54, 13.95], [0.02, 3.69, 15.31], [1.67, 5.46, 17.27], [-0.71, 3.79, 18.1], [-1.85, 1.84, 6.72], [-0.0, 7.38, 8.37], [-1.85, 1.85, 10.25], [-0.0, 7.39, 12.1], [-1.85, 1.85, 13.95], [-0.15, 7.4, 15.96], [1.73, 8.28, 18.29], [-0.95, 6.75, 20.07], [-2.83, 2.99, 31.57], [-0.07, 3.9, 31.68], [-0.07, 3.91, 29.69], [-1.91, 4.84, 29.71], [-0.99, 2.06, 29.71], [-0.07, 3.91, 27.71], [-2.84, 2.99, 27.56], [-1.91, 4.84, 25.66], [-0.98, 2.06, 25.65], [-0.07, 3.91, 25.5], [-1.95, 4.86, 23.55], [-1.01, 2.03, 23.54], [-2.84, 2.99, 23.25], [-0.06, 3.91, 21.25], [-1.89, 4.87, 21.38], [-0.97, 2.05, 21.37], [-0.99, 6.69, 31.57], [1.78, 7.6, 31.68], [1.78, 7.61, 29.69], [-0.07, 8.53, 29.71], [0.86, 5.76, 29.71], [1.78, 7.6, 27.71], [-0.99, 6.68, 27.56], [-0.07, 8.53, 25.65], [0.86, 5.76, 25.63], [1.78, 7.61, 25.49], [-0.03, 8.51, 23.55], [0.88, 5.79, 23.53], [-0.99, 6.68, 23.3], [1.79, 7.61, 21.45], [-0.09, 8.5, 21.37], [0.89, 5.76, 21.28], [-6.53, 4.84, 31.57], [-3.76, 5.75, 31.68], [-3.76, 5.76, 29.69], [-5.61, 6.68, 29.71], [-4.68, 3.91, 29.71], [-3.76, 5.76, 27.71], [-6.53, 4.84, 27.56], [-5.61, 6.69, 25.63], [-4.69, 3.92, 25.65], [-3.76, 5.76, 25.49], [-5.57, 6.67, 23.53], [-4.68, 3.95, 23.54], [-6.54, 4.84, 23.27], [-3.74, 5.77, 21.45], [-5.59, 6.68, 21.27], [-4.74, 3.94, 21.35], [-4.68, 8.54, 31.57], [-1.92, 9.45, 31.68], [-1.91, 9.45, 29.69], [-3.76, 10.38, 29.71], [-2.84, 7.6, 29.71], [-1.92, 9.45, 27.71], [-4.68, 8.53, 27.56], [-3.76, 10.38, 25.64], [-2.84, 7.61, 25.64], [-1.91, 9.46, 25.5], [-3.8, 10.39, 23.53], [-2.86, 7.57, 23.54], [-4.69, 8.53, 23.26], [-1.94, 9.44, 21.42], [-3.79, 10.35, 21.29], [-2.83, 7.6, 21.33]], "relaxed_positions_A": [[-1.85, 5.53, 6.72], [-3.7, 3.69, 8.37], [-1.85, 5.55, 10.25], [-3.69, 3.69, 12.1], [-1.85, 5.54, 13.95], [-3.73, 3.61, 15.92], [-3.31, 5.46, 18.44], [-2.94, 2.87, 20.19], [-1.85, 9.23, 6.72], [-3.7, 7.38, 8.37], [-1.85, 9.24, 10.25], [-3.69, 7.39, 12.1], [-1.85, 9.24, 13.95], [-3.55, 7.39, 15.91], [-1.86, 9.22, 18.21], [-4.7, 8.38, 19.94], [-5.54, 5.53, 6.72], [-3.7, 11.08, 8.37], [-5.54, 5.55, 10.25], [0.0, 0.0, 12.1], [-5.54, 5.54, 13.95], [3.62, 7.39, 15.87], [-5.8, 5.74, 17.23], [-6.59, 4.71, 20.02], [1.85, 5.53, 6.72], [-0.0, 3.69, 8.37], [1.85, 5.55, 10.25], [0.0, 3.69, 12.1], [1.85, 5.54, 13.95], [0.03, 3.72, 15.26], [1.64, 5.37, 17.22], [-0.77, 3.67, 18.03], [-1.85, 1.84, 6.72], [-0.0, 7.38, 8.37], [-1.85, 1.85, 10.25], [0.0, 7.39, 12.1], [-1.85, 1.85, 13.95], [-0.12, 7.43, 15.93], [1.72, 7.97, 18.43], [-1.0, 6.6, 20.0], [-2.88, 2.88, 31.5], [-0.12, 3.79, 31.61], [-0.12, 3.8, 29.62], [-1.96, 4.73, 29.64], [-1.04, 1.95, 29.64], [-0.12, 3.8, 27.63], [-2.88, 2.88, 27.49], [-1.96, 4.73, 25.61], [-1.04, 1.95, 25.6], [-0.12, 3.8, 25.44], [-1.96, 4.72, 23.51], [-1.04, 1.95, 23.5], [-2.89, 2.88, 23.28], [-0.12, 3.8, 21.19], [-1.95, 4.75, 21.38], [-1.02, 1.94, 21.36], [-1.04, 6.58, 31.5], [1.73, 7.49, 31.61], [1.73, 7.5, 29.62], [-0.12, 8.42, 29.64], [0.81, 5.65, 29.64], [1.73, 7.49, 27.63], [-1.04, 6.57, 27.49], [-0.12, 8.41, 25.59], [0.81, 5.64, 25.57], [1.73, 7.49, 25.44], [-0.12, 8.41, 23.49], [0.8, 5.64, 23.47], [-1.04, 6.57, 23.32], [1.74, 7.5, 21.38], [-0.13, 8.39, 21.34], [0.83, 5.65, 21.27], [-6.58, 4.73, 31.5], [-3.81, 5.64, 31.61], [-3.81, 5.65, 29.62], [-5.66, 6.57, 29.64], [-4.73, 3.8, 29.64], [-3.81, 5.65, 27.63], [-6.58, 4.73, 27.49], [-5.66, 6.58, 25.57], [-4.74, 3.8, 25.58], [-3.81, 5.64, 25.44], [-5.66, 6.57, 23.47], [-4.74, 3.8, 23.49], [-6.59, 4.72, 23.31], [-3.79, 5.66, 21.38], [-5.65, 6.57, 21.26], [-4.77, 3.83, 21.32], [-4.73, 8.43, 31.5], [-1.97, 9.34, 31.61], [-1.96, 9.34, 29.62], [-3.81, 10.27, 29.64], [-2.89, 7.49, 29.64], [-1.96, 9.34, 27.63], [-4.73, 8.42, 27.49], [-3.81, 10.26, 25.56], [-2.89, 7.5, 25.57], [-1.96, 9.34, 25.44], [-3.82, 10.26, 23.46], [-2.89, 7.49, 23.47], [-4.74, 8.41, 23.31], [-1.98, 9.34, 21.32], [-3.83, 10.24, 21.27], [-2.87, 7.49, 21.3]], "largest_force_eV_per_A": 0.064}, "notes_on_the_results": {"warnings": ["The joined cell has rearranged, moving an atom of Hg in TbHg by 1.7 Å, and another search could end elsewhere."]}, "run_times": ["structure search with the learned potential PET-MAD and D3 (104 atoms): 265 s on 16 vCPUs (AMD EPYC).", "r²SCAN+rVV10 relaxation of a slab in our DFT code, 4 runs (40 to 104 atoms): 257 to 2,884 s each on 16 vCPUs (AMD EPYC, Intel Xeon).", "r²SCAN+rVV10 single point of a slab in our DFT code, 4 runs (40 to 104 atoms): 218 to 1,774 s each on 16 vCPUs (Intel Xeon).", "r²SCAN+rVV10 relaxation of a slab in our DFT code (104 atoms): 335 s on 16 vCPUs (Intel Xeon).", "r²SCAN+rVV10 single point of a slab in our DFT code (104 atoms): 315 s on 16 vCPUs (AMD EPYC)."]}